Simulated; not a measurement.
{"series": "Selective deposition: phenol on each surface", "what_changes": "the surface", "about": "These values are gathered from the members' own records, and the series may have further members that aren't given here. A pair of members is compared in the methods that have both. The methods disagree on it if two put it in opposite orders, each by more than any stated margin, and it's otherwise too close to tell if one is within that margin. Signs are counted likewise. A percentage is null where the mean size is within the margin. Agreement between methods doesn't show that they're right.", "quantities": [{"quantity": "the whole molecule's adsorption energy, in eV", "methods_and_checks": ["Plane-wave PAW DFT on slabs in the DFT code. Learned potentials proposed the structures, r²SCAN+rVV10 converged them, and any other method is a single point on those. Energies have no zero-point terms. The fastest of the searched reactions is taken for each member, by transition-state theory at 250 °C and 10 Pa, so its sort can change along the series. No rate can exceed the gas's collisions with a site. A star marks what is bound to the surface, and an amorphous face is one small patch, whose sites may not be typical. A product can fall back until its by-product leaves, or until a further step uses it up, which is assumed to take a second. An H atom that splits off an arriving molecule on a metal is assumed not to return. This method's transition states missed our check against measurements: r²SCAN+rVV10 put 18 of 19, mostly of small molecules on silicon and metals, lower against the gas than experiments do, and was off by 0.38 eV on average (76% of their mean size, or 3.7 decades in a rate at 250 °C), and rev-vdW-DF2 by 0.30 eV (59%). A second check judged r²SCAN+rVV10's mean errors by pass marks that we fixed beforehand. Its measurements are mostly of small molecules, and its desorptions mostly of weakly bound ones, near 200 K. The 55 free-energy barriers to desorption from metals were 22% off, mostly too high, which passes, but is no better than guessing one value for all (rev-vdW-DF2 was 30% off, mostly too low, and misses). Without Au and Ag r²SCAN+rVV10's error is 32%, which would miss. The 31 on bare oxides and graphite were 18% off, which passes (rev-vdW-DF2 was 29% off, and misses). The 20 prefactors of desorption were 1.5 decades off, mostly too high, which only just passes, but is no better than guessing one value for all. The 16 free-energy barriers to a first reaction on metals were 26% off, mostly too low, which misses (rev-vdW-DF2 was 26% off, mostly too low, and misses). The 14 free-energy barriers to a layer's decomposition on metals were 51% off, mostly too high, which misses, and is no better than guessing one value for all (rev-vdW-DF2 was 50% off, and misses). The worst was four times too high, in a perfect layer that left its fragments no free site, and 3 more layers gave no value. The 10 chances that a precursor reacts at a collision were 4.2 decades off, too high in 8, which misses, and is no better than guessing one value for all (rev-vdW-DF2 was 4.0 decades off, too high in 8, and misses). About half of those references are our estimates from the dose that saturates a face, whereas the calculation is for its best site. The 12 chances that H₂ or CH₄ reacts at a collision with a metal were 1.6 decades off, too high in 12, which passes (rev-vdW-DF2 was 1.0 decades off, too high in 10, and passes). The 43 full layers' densities were 27% off, which misses. On metals the outcome was right for 42 of 43 molecules that react on heating, and 18 of 27 that leave whole, which misses. Another 5 of its slowest cases hadn't ended. No rate was checked for a precursor of Mo, Ru or Hf, on a native oxide, or for any precursor on a layer. These are calculated steps on ideal slabs, and no forecast of whether or where a film grows, even where the methods agree. A rule that we built on such steps called 22 of 50 published cases of selective deposition rightly (44%), where always saying “no selectivity” gets 25."], "members": [{"member": "amorphous Al₂O₃ with 7.2 OH per nm²", "note": "One of the face's protons moved to, or well towards, another atom under the bound molecule. The binding includes that, and no barrier to it was searched for.", "r²SCAN+rVV10": -1.33, "rev-vdW-DF2": -1.18, "optB88-vdW": -1.37, "HSE06-D3(BJ)": -1.43, "ωB97M-V": -1.3}, {"member": "amorphous SiO₂ with 4.1 OH per nm²", "r²SCAN+rVV10": -1.14, "rev-vdW-DF2": -1.07, "optB88-vdW": -1.32, "HSE06-D3(BJ)": -1.23, "ωB97M-V": -1.16}, {"member": "amorphous Si₃N₄ with 4.3 NH₂ and 4.3 NH per nm²", "r²SCAN+rVV10": -1.11, "rev-vdW-DF2": -1.01, "optB88-vdW": -1.17, "HSE06-D3(BJ)": -1.19, "ωB97M-V": -1.09}, {"member": "bare Cu(111)", "r²SCAN+rVV10": -0.96, "rev-vdW-DF2": -0.66, "optB88-vdW": -0.75}, {"member": "bare Mo(110)", "r²SCAN+rVV10": -3.0, "rev-vdW-DF2": -2.68, "optB88-vdW": -2.48}, {"member": "bare Ru(0001)", "r²SCAN+rVV10": -2.93, "rev-vdW-DF2": -2.48, "optB88-vdW": -2.23}, {"member": "bare TiN(100)", "r²SCAN+rVV10": -1.13, "rev-vdW-DF2": -0.92, "optB88-vdW": -1.07}, {"member": "bare W(110)", "r²SCAN+rVV10": -3.15, "rev-vdW-DF2": -2.67, "optB88-vdW": -2.39}, {"member": "methylated amorphous SiO₂ (a model of SiOCH), with 2.8 Si–CH₃ and 1.4 OH per nm²", "r²SCAN+rVV10": -0.84, "rev-vdW-DF2": -0.8, "optB88-vdW": -1.02, "HSE06-D3(BJ)": -0.93, "ωB97M-V": -0.89}], "agreement": {"margin": 0.03, "all methods": {"on_each_member's_sign": {"agree": 9, "disagree": 0}, "on_each_pair's_order": {"agree": 31, "disagree": 2, "too_close_to_tell": 3}}, "rev-vdW-DF2 against r²SCAN+rVV10": {"on_each_member's_sign": {"agree": 9, "disagree": 0}, "on_each_pair's_order": {"agree": 31, "disagree": 1, "too_close_to_tell": 4}, "mean_difference": 0.236, "mean_absolute_difference_as_percent_of_the_mean_size": 13.6, "mean_absolute_difference_in_changes_between_members_as_percent_of_their_mean_size": 18.2}, "optB88-vdW against r²SCAN+rVV10": {"on_each_member's_sign": {"agree": 9, "disagree": 0}, "on_each_pair's_order": {"agree": 31, "disagree": 2, "too_close_to_tell": 3}, "mean_difference": 0.199, "mean_absolute_difference_as_percent_of_the_mean_size": 17.4, "mean_absolute_difference_in_changes_between_members_as_percent_of_their_mean_size": 40.7}, "HSE06-D3(BJ) against r²SCAN+rVV10": {"on_each_member's_sign": {"agree": 4, "disagree": 0}, "on_each_pair's_order": {"agree": 5, "disagree": 0, "too_close_to_tell": 1}, "mean_difference": -0.09, "mean_absolute_difference_as_percent_of_the_mean_size": 8.1, "mean_absolute_difference_in_changes_between_members_as_percent_of_their_mean_size": 4.0}, "ωB97M-V against r²SCAN+rVV10": {"on_each_member's_sign": {"agree": 4, "disagree": 0}, "on_each_pair's_order": {"agree": 5, "disagree": 0, "too_close_to_tell": 1}, "mean_difference": -0.005, "mean_absolute_difference_as_percent_of_the_mean_size": 2.7, "mean_absolute_difference_in_changes_between_members_as_percent_of_their_mean_size": 18.7}}}, {"quantity": "the energy of the fastest reaction's top, from the reactants, in eV", "methods_and_checks": ["Plane-wave PAW DFT on slabs in the DFT code. Learned potentials proposed the structures, r²SCAN+rVV10 converged them, and any other method is a single point on those. Energies have no zero-point terms. The fastest of the searched reactions is taken for each member, by transition-state theory at 250 °C and 10 Pa, so its sort can change along the series. No rate can exceed the gas's collisions with a site. A star marks what is bound to the surface, and an amorphous face is one small patch, whose sites may not be typical. A product can fall back until its by-product leaves, or until a further step uses it up, which is assumed to take a second. An H atom that splits off an arriving molecule on a metal is assumed not to return. This method's transition states missed our check against measurements: r²SCAN+rVV10 put 18 of 19, mostly of small molecules on silicon and metals, lower against the gas than experiments do, and was off by 0.38 eV on average (76% of their mean size, or 3.7 decades in a rate at 250 °C), and rev-vdW-DF2 by 0.30 eV (59%). A second check judged r²SCAN+rVV10's mean errors by pass marks that we fixed beforehand. Its measurements are mostly of small molecules, and its desorptions mostly of weakly bound ones, near 200 K. The 55 free-energy barriers to desorption from metals were 22% off, mostly too high, which passes, but is no better than guessing one value for all (rev-vdW-DF2 was 30% off, mostly too low, and misses). Without Au and Ag r²SCAN+rVV10's error is 32%, which would miss. The 31 on bare oxides and graphite were 18% off, which passes (rev-vdW-DF2 was 29% off, and misses). The 20 prefactors of desorption were 1.5 decades off, mostly too high, which only just passes, but is no better than guessing one value for all. The 16 free-energy barriers to a first reaction on metals were 26% off, mostly too low, which misses (rev-vdW-DF2 was 26% off, mostly too low, and misses). The 14 free-energy barriers to a layer's decomposition on metals were 51% off, mostly too high, which misses, and is no better than guessing one value for all (rev-vdW-DF2 was 50% off, and misses). The worst was four times too high, in a perfect layer that left its fragments no free site, and 3 more layers gave no value. The 10 chances that a precursor reacts at a collision were 4.2 decades off, too high in 8, which misses, and is no better than guessing one value for all (rev-vdW-DF2 was 4.0 decades off, too high in 8, and misses). About half of those references are our estimates from the dose that saturates a face, whereas the calculation is for its best site. The 12 chances that H₂ or CH₄ reacts at a collision with a metal were 1.6 decades off, too high in 12, which passes (rev-vdW-DF2 was 1.0 decades off, too high in 10, and passes). The 43 full layers' densities were 27% off, which misses. On metals the outcome was right for 42 of 43 molecules that react on heating, and 18 of 27 that leave whole, which misses. Another 5 of its slowest cases hadn't ended. No rate was checked for a precursor of Mo, Ru or Hf, on a native oxide, or for any precursor on a layer. These are calculated steps on ideal slabs, and no forecast of whether or where a film grows, even where the methods agree. A rule that we built on such steps called 22 of 50 published cases of selective deposition rightly (44%), where always saying “no selectivity” gets 25."], "members": [{"member": "amorphous Al₂O₃ with 7.2 OH per nm²", "note": "OH* + phenol → OPh* + H₂O. One of the face's protons moved to, or well towards, another atom under the bound molecule. The binding includes that, and no barrier to it was searched for.", "r²SCAN+rVV10": -0.48, "rev-vdW-DF2": -0.36, "optB88-vdW": -0.51, "HSE06-D3(BJ)": -0.45, "ωB97M-V": -0.43}, {"member": "amorphous SiO₂ with 4.1 OH per nm²", "note": "OH* + phenol → OPh* + H₂O.", "r²SCAN+rVV10": 0.38, "rev-vdW-DF2": 0.38, "optB88-vdW": 0.2, "HSE06-D3(BJ)": 0.35, "ωB97M-V": 0.42}, {"member": "amorphous Si₃N₄ with 4.3 NH₂ and 4.3 NH per nm²", "note": "phenol → OPh* + H*, by O–H scission, opening one of the face's Si–N bonds.", "r²SCAN+rVV10": 0.1, "rev-vdW-DF2": 0.12, "optB88-vdW": 0.02, "HSE06-D3(BJ)": 0.07, "ωB97M-V": 0.18}, {"member": "bare Cu(111)", "note": "phenol → OPh* + H*, by O–H scission.", "r²SCAN+rVV10": -0.21, "rev-vdW-DF2": 0.23, "optB88-vdW": 0.27}, {"member": "bare Mo(110)", "note": "phenol → OPh* + H*, by O–H scission.", "r²SCAN+rVV10": -2.64, "rev-vdW-DF2": -2.35, "optB88-vdW": -2.12}, {"member": "bare Ru(0001)", "note": "phenol → OPh* + H*, by O–H scission.", "r²SCAN+rVV10": -2.51, "rev-vdW-DF2": -2.12, "optB88-vdW": -1.84}, {"member": "bare TiN(100)", "note": "phenol → OPh* + H*, by O–H scission, with the H going to the face's N.", "r²SCAN+rVV10": -0.99, "rev-vdW-DF2": -0.77, "optB88-vdW": -0.89}, {"member": "bare W(110)", "note": "phenol → OPh* + H*, by O–H scission.", "r²SCAN+rVV10": -2.82, "rev-vdW-DF2": -2.36, "optB88-vdW": -2.06}, {"member": "methylated amorphous SiO₂ (a model of SiOCH), with 2.8 Si–CH₃ and 1.4 OH per nm²", "note": "phenol → OPh* + H*, by O–H scission, opening one of the face's Si–O bonds.", "r²SCAN+rVV10": 0.34, "rev-vdW-DF2": 0.42, "optB88-vdW": 0.25, "HSE06-D3(BJ)": 0.26, "ωB97M-V": 0.35}], "agreement": {"margin": 0.03, "all methods": {"on_each_member's_sign": {"agree": 7, "disagree": 1, "too_close_to_tell": 1}, "on_each_pair's_order": {"agree": 31, "disagree": 4, "too_close_to_tell": 1}}, "rev-vdW-DF2 against r²SCAN+rVV10": {"on_each_member's_sign": {"agree": 8, "disagree": 1}, "on_each_pair's_order": {"agree": 33, "disagree": 2, "too_close_to_tell": 1}, "mean_difference": 0.224, "mean_absolute_difference_as_percent_of_the_mean_size": 19.3, "mean_absolute_difference_in_changes_between_members_as_percent_of_their_mean_size": 14.0}, "optB88-vdW against r²SCAN+rVV10": {"on_each_member's_sign": {"agree": 7, "disagree": 1, "too_close_to_tell": 1}, "on_each_pair's_order": {"agree": 31, "disagree": 4, "too_close_to_tell": 1}, "mean_difference": 0.239, "mean_absolute_difference_as_percent_of_the_mean_size": 27.8, "mean_absolute_difference_in_changes_between_members_as_percent_of_their_mean_size": 27.9}, "HSE06-D3(BJ) against r²SCAN+rVV10": {"on_each_member's_sign": {"agree": 4, "disagree": 0}, "on_each_pair's_order": {"agree": 6, "disagree": 0}, "mean_difference": -0.0275, "mean_absolute_difference_as_percent_of_the_mean_size": 13.1, "mean_absolute_difference_in_changes_between_members_as_percent_of_their_mean_size": 11.7}, "ωB97M-V against r²SCAN+rVV10": {"on_each_member's_sign": {"agree": 4, "disagree": 0}, "on_each_pair's_order": {"agree": 6, "disagree": 0}, "mean_difference": 0.045, "mean_absolute_difference_as_percent_of_the_mean_size": 13.8, "mean_absolute_difference_in_changes_between_members_as_percent_of_their_mean_size": 7.8}}}, {"quantity": "the fastest reaction's barrier from the bound molecule, in eV", "methods_and_checks": ["Plane-wave PAW DFT on slabs in the DFT code. Learned potentials proposed the structures, r²SCAN+rVV10 converged them, and any other method is a single point on those. Energies have no zero-point terms. The fastest of the searched reactions is taken for each member, by transition-state theory at 250 °C and 10 Pa, so its sort can change along the series. No rate can exceed the gas's collisions with a site. A star marks what is bound to the surface, and an amorphous face is one small patch, whose sites may not be typical. A product can fall back until its by-product leaves, or until a further step uses it up, which is assumed to take a second. An H atom that splits off an arriving molecule on a metal is assumed not to return. This method's transition states missed our check against measurements: r²SCAN+rVV10 put 18 of 19, mostly of small molecules on silicon and metals, lower against the gas than experiments do, and was off by 0.38 eV on average (76% of their mean size, or 3.7 decades in a rate at 250 °C), and rev-vdW-DF2 by 0.30 eV (59%). A second check judged r²SCAN+rVV10's mean errors by pass marks that we fixed beforehand. Its measurements are mostly of small molecules, and its desorptions mostly of weakly bound ones, near 200 K. The 55 free-energy barriers to desorption from metals were 22% off, mostly too high, which passes, but is no better than guessing one value for all (rev-vdW-DF2 was 30% off, mostly too low, and misses). Without Au and Ag r²SCAN+rVV10's error is 32%, which would miss. The 31 on bare oxides and graphite were 18% off, which passes (rev-vdW-DF2 was 29% off, and misses). The 20 prefactors of desorption were 1.5 decades off, mostly too high, which only just passes, but is no better than guessing one value for all. The 16 free-energy barriers to a first reaction on metals were 26% off, mostly too low, which misses (rev-vdW-DF2 was 26% off, mostly too low, and misses). The 14 free-energy barriers to a layer's decomposition on metals were 51% off, mostly too high, which misses, and is no better than guessing one value for all (rev-vdW-DF2 was 50% off, and misses). The worst was four times too high, in a perfect layer that left its fragments no free site, and 3 more layers gave no value. The 10 chances that a precursor reacts at a collision were 4.2 decades off, too high in 8, which misses, and is no better than guessing one value for all (rev-vdW-DF2 was 4.0 decades off, too high in 8, and misses). About half of those references are our estimates from the dose that saturates a face, whereas the calculation is for its best site. The 12 chances that H₂ or CH₄ reacts at a collision with a metal were 1.6 decades off, too high in 12, which passes (rev-vdW-DF2 was 1.0 decades off, too high in 10, and passes). The 43 full layers' densities were 27% off, which misses. On metals the outcome was right for 42 of 43 molecules that react on heating, and 18 of 27 that leave whole, which misses. Another 5 of its slowest cases hadn't ended. No rate was checked for a precursor of Mo, Ru or Hf, on a native oxide, or for any precursor on a layer. These are calculated steps on ideal slabs, and no forecast of whether or where a film grows, even where the methods agree. A rule that we built on such steps called 22 of 50 published cases of selective deposition rightly (44%), where always saying “no selectivity” gets 25."], "members": [{"member": "amorphous Al₂O₃ with 7.2 OH per nm²", "note": "OH* + phenol → OPh* + H₂O. One of the face's protons moved to, or well towards, another atom under the bound molecule. The binding includes that, and no barrier to it was searched for.", "r²SCAN+rVV10": 0.84, "rev-vdW-DF2": 0.82, "optB88-vdW": 0.86, "HSE06-D3(BJ)": 0.97, "ωB97M-V": 0.87}, {"member": "amorphous SiO₂ with 4.1 OH per nm²", "note": "OH* + phenol → OPh* + H₂O.", "r²SCAN+rVV10": 1.52, "rev-vdW-DF2": 1.45, "optB88-vdW": 1.52, "HSE06-D3(BJ)": 1.58, "ωB97M-V": 1.58}, {"member": "amorphous Si₃N₄ with 4.3 NH₂ and 4.3 NH per nm²", "note": "phenol → OPh* + H*, by O–H scission, opening one of the face's Si–N bonds.", "r²SCAN+rVV10": 1.2, "rev-vdW-DF2": 1.13, "optB88-vdW": 1.19, "HSE06-D3(BJ)": 1.25, "ωB97M-V": 1.27}, {"member": "bare Cu(111)", "note": "phenol → OPh* + H*, by O–H scission.", "r²SCAN+rVV10": 0.75, "rev-vdW-DF2": 0.88, "optB88-vdW": 1.02}, {"member": "bare Mo(110)", "note": "phenol → OPh* + H*, by O–H scission.", "r²SCAN+rVV10": 0.36, "rev-vdW-DF2": 0.33, "optB88-vdW": 0.35}, {"member": "bare Ru(0001)", "note": "phenol → OPh* + H*, by O–H scission.", "r²SCAN+rVV10": 0.41, "rev-vdW-DF2": 0.37, "optB88-vdW": 0.39}, {"member": "bare TiN(100)", "note": "phenol → OPh* + H*, by O–H scission, with the H going to the face's N.", "r²SCAN+rVV10": 0.14, "rev-vdW-DF2": 0.16, "optB88-vdW": 0.19}, {"member": "bare W(110)", "note": "phenol → OPh* + H*, by O–H scission.", "r²SCAN+rVV10": 0.33, "rev-vdW-DF2": 0.31, "optB88-vdW": 0.33}, {"member": "methylated amorphous SiO₂ (a model of SiOCH), with 2.8 Si–CH₃ and 1.4 OH per nm²", "note": "phenol → OPh* + H*, by O–H scission, opening one of the face's Si–O bonds.", "r²SCAN+rVV10": 1.17, "rev-vdW-DF2": 1.22, "optB88-vdW": 1.27, "HSE06-D3(BJ)": 1.19, "ωB97M-V": 1.24}], "agreement": {"margin": 0.03, "all methods": {"on_each_member's_sign": {"agree": 9, "disagree": 0}, "on_each_pair's_order": {"agree": 33, "disagree": 2, "too_close_to_tell": 1}}, "rev-vdW-DF2 against r²SCAN+rVV10": {"on_each_member's_sign": {"agree": 9, "disagree": 0}, "on_each_pair's_order": {"agree": 33, "disagree": 1, "too_close_to_tell": 2}, "mean_difference": -0.00556, "mean_absolute_difference_as_percent_of_the_mean_size": 6.7, "mean_absolute_difference_in_changes_between_members_as_percent_of_their_mean_size": 12.7}, "optB88-vdW against r²SCAN+rVV10": {"on_each_member's_sign": {"agree": 9, "disagree": 0}, "on_each_pair's_order": {"agree": 33, "disagree": 1, "too_close_to_tell": 2}, "mean_difference": 0.0444, "mean_absolute_difference_as_percent_of_the_mean_size": 7.1, "mean_absolute_difference_in_changes_between_members_as_percent_of_their_mean_size": 16.0}, "HSE06-D3(BJ) against r²SCAN+rVV10": {"on_each_member's_sign": {"agree": 4, "disagree": 0}, "on_each_pair's_order": {"agree": 5, "disagree": 0, "too_close_to_tell": 1}, "mean_difference": 0.065, "mean_absolute_difference_as_percent_of_the_mean_size": 5.5, "mean_absolute_difference_in_changes_between_members_as_percent_of_their_mean_size": 16.4}, "ωB97M-V against r²SCAN+rVV10": {"on_each_member's_sign": {"agree": 4, "disagree": 0}, "on_each_pair's_order": {"agree": 5, "disagree": 0, "too_close_to_tell": 1}, "mean_difference": 0.0575, "mean_absolute_difference_as_percent_of_the_mean_size": 4.9, "mean_absolute_difference_in_changes_between_members_as_percent_of_their_mean_size": 6.3}}}, {"quantity": "the fastest reaction's effective free-energy barrier G at 250 °C and 10 Pa, in eV, such that its rate for a site is (kT/h) exp(−G/kT)", "methods_and_checks": ["Plane-wave PAW DFT on slabs in the DFT code. Learned potentials proposed the structures, r²SCAN+rVV10 converged them, and any other method is a single point on those. Energies have no zero-point terms. The fastest of the searched reactions is taken for each member, by transition-state theory at 250 °C and 10 Pa, so its sort can change along the series. No rate can exceed the gas's collisions with a site. A star marks what is bound to the surface, and an amorphous face is one small patch, whose sites may not be typical. A product can fall back until its by-product leaves, or until a further step uses it up, which is assumed to take a second. An H atom that splits off an arriving molecule on a metal is assumed not to return. This method's transition states missed our check against measurements: r²SCAN+rVV10 put 18 of 19, mostly of small molecules on silicon and metals, lower against the gas than experiments do, and was off by 0.38 eV on average (76% of their mean size, or 3.7 decades in a rate at 250 °C), and rev-vdW-DF2 by 0.30 eV (59%). A second check judged r²SCAN+rVV10's mean errors by pass marks that we fixed beforehand. Its measurements are mostly of small molecules, and its desorptions mostly of weakly bound ones, near 200 K. The 55 free-energy barriers to desorption from metals were 22% off, mostly too high, which passes, but is no better than guessing one value for all (rev-vdW-DF2 was 30% off, mostly too low, and misses). Without Au and Ag r²SCAN+rVV10's error is 32%, which would miss. The 31 on bare oxides and graphite were 18% off, which passes (rev-vdW-DF2 was 29% off, and misses). The 20 prefactors of desorption were 1.5 decades off, mostly too high, which only just passes, but is no better than guessing one value for all. The 16 free-energy barriers to a first reaction on metals were 26% off, mostly too low, which misses (rev-vdW-DF2 was 26% off, mostly too low, and misses). The 14 free-energy barriers to a layer's decomposition on metals were 51% off, mostly too high, which misses, and is no better than guessing one value for all (rev-vdW-DF2 was 50% off, and misses). The worst was four times too high, in a perfect layer that left its fragments no free site, and 3 more layers gave no value. The 10 chances that a precursor reacts at a collision were 4.2 decades off, too high in 8, which misses, and is no better than guessing one value for all (rev-vdW-DF2 was 4.0 decades off, too high in 8, and misses). About half of those references are our estimates from the dose that saturates a face, whereas the calculation is for its best site. The 12 chances that H₂ or CH₄ reacts at a collision with a metal were 1.6 decades off, too high in 12, which passes (rev-vdW-DF2 was 1.0 decades off, too high in 10, and passes). The 43 full layers' densities were 27% off, which misses. On metals the outcome was right for 42 of 43 molecules that react on heating, and 18 of 27 that leave whole, which misses. Another 5 of its slowest cases hadn't ended. No rate was checked for a precursor of Mo, Ru or Hf, on a native oxide, or for any precursor on a layer. These are calculated steps on ideal slabs, and no forecast of whether or where a film grows, even where the methods agree. A rule that we built on such steps called 22 of 50 published cases of selective deposition rightly (44%), where always saying “no selectivity” gets 25."], "members": [{"member": "amorphous Al₂O₃ with 7.2 OH per nm²", "note": "OH* + phenol → OPh* + H₂O. In r²SCAN+rVV10 that rate is 10^3.4 s⁻¹. One of the face's protons moved to, or well towards, another atom under the bound molecule. The binding includes that, and no barrier to it was searched for.", "r²SCAN+rVV10": 1.0, "rev-vdW-DF2": 1.12, "optB88-vdW": 0.98, "HSE06-D3(BJ)": 1.03, "ωB97M-V": 1.05}, {"member": "amorphous SiO₂ with 4.1 OH per nm²", "note": "OH* + phenol → OPh* + H₂O. In r²SCAN+rVV10 that rate is 10^-4.1 s⁻¹.", "r²SCAN+rVV10": 1.78, "rev-vdW-DF2": 1.78, "optB88-vdW": 1.61, "HSE06-D3(BJ)": 1.75, "ωB97M-V": 1.82}, {"member": "amorphous Si₃N₄ with 4.3 NH₂ and 4.3 NH per nm²", "note": "phenol → OPh* + H*, by O–H scission, opening one of the face's Si–N bonds. In r²SCAN+rVV10 that rate is 10^-2.5 s⁻¹.", "r²SCAN+rVV10": 1.62, "rev-vdW-DF2": 1.64, "optB88-vdW": 1.54, "HSE06-D3(BJ)": 1.59, "ωB97M-V": 1.69}, {"member": "bare Cu(111)", "note": "phenol → OPh* + H*, by O–H scission. In r²SCAN+rVV10 that rate is 10^3.3 s⁻¹. By r²SCAN+rVV10 at 250 °C its H could return within a second, so its rate holds only if that H is carried off.", "r²SCAN+rVV10": 1.01, "rev-vdW-DF2": 1.45, "optB88-vdW": 1.49}, {"member": "bare Mo(110)", "note": "phenol → OPh* + H*, by O–H scission. In r²SCAN+rVV10 that rate is 10^4.4 s⁻¹. Even unreacted, the molecule stays bound for over a second.", "r²SCAN+rVV10": 0.9, "rev-vdW-DF2": 0.9, "optB88-vdW": 0.9}, {"member": "bare Ru(0001)", "note": "phenol → OPh* + H*, by O–H scission. In r²SCAN+rVV10 that rate is 10^4.4 s⁻¹. Even unreacted, the molecule stays bound for over a second.", "r²SCAN+rVV10": 0.9, "rev-vdW-DF2": 0.9, "optB88-vdW": 0.9}, {"member": "bare TiN(100)", "note": "phenol → OPh* + H*, by O–H scission, with the H going to the face's N. No value is given, since a reaction is crossed far faster than any lasts, so that the rate would rest on what happens next."}, {"member": "bare W(110)", "note": "phenol → OPh* + H*, by O–H scission. In r²SCAN+rVV10 that rate is 10^4.4 s⁻¹. Even unreacted, the molecule stays bound for over a second.", "r²SCAN+rVV10": 0.9, "rev-vdW-DF2": 0.9, "optB88-vdW": 0.9}, {"member": "methylated amorphous SiO₂ (a model of SiOCH), with 2.8 Si–CH₃ and 1.4 OH per nm²", "note": "phenol → OPh* + H*, by O–H scission, opening one of the face's Si–O bonds. No value is given, since a reaction is crossed far faster than any lasts, so that the rate would rest on what happens next."}], "agreement": {"margin": 0.05, "all methods": {"on_each_member's_sign": {"agree": 7, "disagree": 0}, "on_each_pair's_order": {"agree": 16, "disagree": 0, "too_close_to_tell": 5}}, "rev-vdW-DF2 against r²SCAN+rVV10": {"on_each_member's_sign": {"agree": 7, "disagree": 0}, "on_each_pair's_order": {"agree": 17, "disagree": 0, "too_close_to_tell": 4}, "mean_difference": 0.0829, "mean_absolute_difference_as_percent_of_the_mean_size": 7.2, "mean_absolute_difference_in_changes_between_members_as_percent_of_their_mean_size": 37.7}, "optB88-vdW against r²SCAN+rVV10": {"on_each_member's_sign": {"agree": 7, "disagree": 0}, "on_each_pair's_order": {"agree": 16, "disagree": 0, "too_close_to_tell": 5}, "mean_difference": 0.03, "mean_absolute_difference_as_percent_of_the_mean_size": 9.2, "mean_absolute_difference_in_changes_between_members_as_percent_of_their_mean_size": 50.8}, "HSE06-D3(BJ) against r²SCAN+rVV10": {"on_each_member's_sign": {"agree": 3, "disagree": 0}, "on_each_pair's_order": {"agree": 3, "disagree": 0}, "mean_difference": -0.01, "mean_absolute_difference_as_percent_of_the_mean_size": 2.0, "mean_absolute_difference_in_changes_between_members_as_percent_of_their_mean_size": 7.7}, "ωB97M-V against r²SCAN+rVV10": {"on_each_member's_sign": {"agree": 3, "disagree": 0}, "on_each_pair's_order": {"agree": 3, "disagree": 0}, "mean_difference": 0.0533, "mean_absolute_difference_as_percent_of_the_mean_size": 3.6, "mean_absolute_difference_in_changes_between_members_as_percent_of_their_mean_size": 3.8}}}]}